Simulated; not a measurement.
{"formula": "La2AgSn8", "space_group": "P4/mmm", "property": "plasma frequency and Fermi velocity", "method": {"name": "r²SCAN", "program": "The DFT code and BoltzTraP2 26.3.1", "known_error": "In our tests on 28 metals, its plasma frequencies missed the measured ones by 13% in the median and were mostly too high, most of all in the magnets Fe and FeSn, at 1.7 and 2.6 times the measured."}, "notes": ["BoltzTraP2 interpolated the bands from 3010 irreducible k-points. The sums over the Fermi surface are at 300 K, without spin–orbit coupling. The plasma frequency is Drude's, unscreened. All electrons are taken to have one mean free path λ, which isn't calculated. Correlations that make electrons heavier are left out.", "The remaining notes are on the crystal's structure and ground state.", "r²SCAN puts grey tin, the reference for Sn, about 0.1 eV per atom too far below white tin, the metal (against the real difference in Mehl et al., arXiv:2010.07168). So a metal's formation energy can be about 0.1 eV too high for each Sn atom, as our fit to measured intermetallics also finds, with a wide scatter. That changes its energy above the hull only where elemental Sn is a competing phase."], "structure": {"cell": {"a": 4.758, "c": 13.329}, "sites": [["La", "2g", 0, 0, 0.3248], ["Ag", "1a", 0, 0, 0], ["Sn", "2e", 0, 0.5, 0.5], ["Sn", "2h", 0.5, 0.5, 0.3093], ["Sn", "4i", 0, 0.5, 0.1297]], "relaxed_in": "r²SCAN", "starting_structure": "a calculated one from the Alexandria database"}, "values": {"plasma_frequency_eV": 4.87, "rms_fermi_velocity_1e5_m_per_s": 7.18, "resistivity_times_mean_free_path_1e-16_ohm_m2": 16.2, "lowest_plasma_frequency_eV": 4.63, "highest_plasma_frequency_eV": 4.98, "resistivity_times_mean_free_path_along_best_axis_1e-16_ohm_m2": 16.0, "resistivity_times_mean_free_path_along_worst_axis_1e-16_ohm_m2": 16.3}, "ground_state": {"method": "r²SCAN", "program": "dft", "energy_above_hull_meV_per_atom": 98, "magnetic_order": "none"}, "notes_on_the_results": {"notes": ["The plasma frequency is 4.98 eV in the ab plane and 4.63 along c, with a root mean square of 4.87. On their own k-mesh, these sums have 0.48 states per eV and atom at the Fermi level.", "The resistivity times λ is 16.3 × 10⁻¹⁶ Ω m² in the ab plane and 16.0 along c, with a harmonic mean of 16.2."]}, "run_times": {"this_property": ["r²SCAN single point with band energies (11 atoms, 144 k-points, bands at 40 k-points): 26 s on 4 vCPUs (AMD EPYC).", "r²SCAN single point with band energies, 11 runs (11 atoms, 144 k-points): from 9 s (bands at 84 k-points) to 78 s (bands at 1,505 k-points) on 16 vCPUs, summing to 6.9 min.", "BoltzTraP2, band interpolation and Boltzmann transport, 6 runs (11 atoms, 6 bands): from 4 s (40 irreducible k-points) to 84 s (3,010 irreducible k-points) on 4 vCPUs (AMD EPYC), summing to 2.2 min.", "Together these used 2.0 vCPU-hours."]}}